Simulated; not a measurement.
{"formula": "SrNi2IrGa4", "space_group": "R-3m", "property": "optical response and colour of a metal", "method": {"name": "r²SCAN", "program": "dft", "known_error": "In our tests on 21 metals, its reflectance near 633 nm missed the measured one by 4 percentage points in the median, but by 19 to 28 in copper, TiN and AuAl₂, and in an earlier test by 38 in VN."}, "notes": ["The spectrum is that of independent particles, without local fields or spin–orbit coupling. The free electrons' damping isn't calculated, but taken as 0.1 eV. The transitions between bands are smeared by 0.1 eV, and their lifetimes, which would smooth peaks and dips, are left out.", "A reflectance is a flat surface's at normal incidence, and the colour is that of its mirror reflection in daylight. They and ε are means over polarisations. The film is free-standing and has that mean ε, and the sunlight is AM1.5G. The sphere is far smaller than the wavelength, and a value for a range is a mean over photon energy.", "The lowest plasmon is taken as the first energy at which ε₁ rises through zero with an ε₂ under 2, or under 5 if that zero is sharp. The strongest peak of energy loss can lie far higher. Over 8 eV ε₁ often grazes zero, so the plasmon can be many eV wide, and another zero could have counted. Its energy hasn't been tested against measurement."], "structure": {"cell": {"a": 4.094, "c": 28.516}, "sites": [["Sr", "3a", 0, 0, 0], ["Ni", "6c", 0, 0, 0.2232], ["Ir", "3b", 0, 0, 0.5], ["Ga", "6c", 0, 0, 0.1311], ["Ga", "6c", 0, 0, 0.409]], "relaxed_in": "r²SCAN", "starting_structure": "a calculated one from the Alexandria database"}, "values": {"unscreened_plasma_energy_of_free_electrons_eV": 4.23, "least_unscreened_plasma_energy_over_polarisations_eV": 2.01, "polarisation_of_plasmon_and_onset": "across c", "lowest_plasmon_eV": 13.95, "interband_onset_eV": null, "reflectance_percent": {"450 nm": 42, "550 nm": 48, "633 nm": 55, "650 nm": 56}, "permittivity_at_633_nm": {"ε1": -3.8, "ε2": 15}, "interband_ε2": {"0.5 eV": 17, "0.75 eV": 29, "1 eV": 23, "1.25 eV": 20, "1.5 eV": 25, "2 eV": 14, "3 eV": 7.5, "5 eV": 7.7}, "plasmonic_quality_−ε1/ε2_at_633_nm": 0.25, "colour_CIELAB": {"L*": 76, "a*": 3, "b*": 7, "C*": 8}, "sunlight_absorbed_by_an_opaque_piece_percent": 46, "daylight_through_a_10_nm_film_percent": 34, "width_of_hyperbolic_range_eV": 0.0, "absorption_of_a_small_sphere_in_water_um2_per_um3": {"400 to 700 nm": 21, "700 to 1350 nm": 5.3}, "mean_interband_ε2_from_800_to_2500_nm": 23}, "ground_state": {"method": "r²SCAN", "program": "dft", "energy_above_hull_meV_per_atom": 101, "magnetic_order": "none"}, "notes_on_the_results": {"notes": ["The free electrons' plasma energy is 4.23 eV (5.0 across c and 2.0 along c). The plasmon is given for light polarised across c, where the crystal conducts best. That polarisation's ε₁ first rises through zero at 3.16 eV, but with an ε₂ of 7.2 that is too damped to count as a plasmon. The lowest zero that is sharp, or has little loss, is the plasmon at 13.95 eV.", "Up to 8 eV, the mean ε₂ of the transitions between bands has local peaks of 28 at 0.8 eV, 26 at 1.6 eV and 10 at 3.4 eV. For light polarised across c, the ε₂ of the transitions between bands is already over 1 at 0.3 eV, the lowest energy that is looked at, so no onset is given. A clear window, in which it stays under 1 just above the plasmon, is looked for only where the plasmon lies under 5 eV.", "At 633 nm, by axis, ε is −6.8 + 16i across c and 2.1 + 13i along c. Depending on the polarisation, it reflects 60% across c and 44% along c, a contrast of 16 points.", "The absorption of a small sphere of it in water has no strong, clear peak between 0.5 and 5 eV, but rises to 53 μm² per μm³ by 5 eV. The sphere's plasmon needs ε₁ near −3.5 and a small ε₂.", "From 0.45 eV to 3.16 eV, ε₁ is negative for one polarisation and positive for another, and that is the widest of several such stretches. But to count as hyperbolic it has to be larger in size than ε₂ in both, and no such range is 0.05 eV wide. Within that stretch it comes nearest at 0.62 eV, where ε is −24 + 40i across c and 11 + 19i along c."]}, "run_times": {"this_property": ["r²SCAN single point with independent-particle optics (8 atoms, 512 k-points, 121 bands, k·p interpolation between the k-points): 87 s on 4 vCPUs (Intel Xeon)."]}}